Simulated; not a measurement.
{"formula": "SrAgTeF", "space_group": "P4/nmm", "property": "surface energy and band edges", "of": {"face": "(1 0 1)", "termination": "Sr, with AgF at 0.53 Å beneath it as cut"}, "method": {"name": "r²SCAN on a slab, with HSE06 for the band edges that are marked so", "program": "dft", "known_error": "In our tests on ten faces, ionisation energies were on average 0.4 eV off in HSE06 and 0.8 in r²SCAN, and up to 1.1 and 1.7 too low (MgO), and seven faces' affinities 0.3 and 0.4 eV off on average, and up to 0.9 and 1.2; the surface energy is untested."}, "notes": ["The band edges are the crystal's own, and leave out the face's states in the gap.", "The cut breaks 8.7 Sr–Te (3.47 Å), 4.3 Ag–Te (2.90 Å) and 4.3 Sr–F (2.53 Å) bonds per nm², besides 4.3 Ag–Ag (3.06 Å) contacts, for the two new faces together.", "The slab is bare and stoichiometric. A learned potential (PET-OMat) chose its cut and starting positions, from which r²SCAN relaxed it, with its middle held. A reconstruction may have been missed.", "The remaining notes are on the crystal's structure and ground state.", "r²SCAN puts Cu's and Ag's filled d levels too high, so such a compound's gap is typically 0.6 to 1.1 eV too narrow, and can close.", "With spin–orbit coupling a gap in r²SCAN is usually too narrow, so it needn't be nearer the real one than the gap without."], "structure": {"origin_choice": 2, "cell": {"a": 4.333, "c": 9.697}, "sites": [["Ag", "2a", 0.75, 0.25, 0], ["Sr", "2c", 0.25, 0.25, 0.3657], ["Te", "2c", 0.25, 0.25, 0.8013], ["F", "2b", 0.75, 0.25, 0.5]], "relaxed_in": "r²SCAN", "starting_structure": "a calculated one from the Materials Project", "slab": {"atoms": 40, "thickness_A": 19.8, "surface_cell": {"a": 4.33, "b": 10.62, "gamma": 90.0}}}, "values": {"surface_energy_J_per_m2": 0.51, "ionisation_energy_eV": 3.41, "electron_affinity_eV": 1.56, "ionisation_energy_hse06_eV": 3.67, "electron_affinity_hse06_eV": 1.45, "gap_at_face_eV": 1.44, "filled_surface_states_above_valence_top_eV": 0.42, "tensile_surface_stress_averaged_over_directions_N_per_m": -0.3, "outer_atoms_move_out_from_slab_middle_A": {"Sr": -0.37}}, "ground_state": {"method": "r²SCAN", "program": "dft", "energy_above_hull_meV_per_atom": 0, "magnetic_order": "none"}, "notes_on_the_results": {"notes": ["The values leave out spin–orbit coupling, which takes the crystal's gap from 1.86 to 1.65 eV, and can move both band edges.", "Another cut of this face gives 0.54 J/m²."]}, "run_times": {"this_property": ["The learned potential PET-OMat, first guess at the structure, which DFT may not use (8 atoms): 10 s on 4 vCPUs (AMD EPYC).", "The learned potential PET-OMat, screening and relaxations of candidate slabs, 3 runs (at most 128 atoms): from 30 s (1 face) to 5.3 min (12 faces) on 16 vCPUs (AMD EPYC), summing to 6.6 min.", "r²SCAN relaxation in a fixed cell, 8 runs (8 k-points, cell with vacuum): from 17 s (24 atoms, 6 steps) to 47 s (48 atoms, 6 steps) on 16 vCPUs (AMD EPYC), summing to 3.7 min.", "r²SCAN single point, 5 runs (cell with vacuum): from 20 s (40 atoms, 15 k-points) to 28 s (48 atoms, 10 k-points) on 16 vCPUs (AMD EPYC), summing to 2.0 min.", "r²SCAN single point, 10 runs: from 8 s (8 atoms, 80 k-points) to 46 s (24 atoms, 10 k-points, cell with vacuum) on 4 vCPUs (AMD EPYC), summing to 4.2 min.", "r²SCAN single point with band energies, 4 runs (bands at 21 k-points, cell with vacuum): from 50 s (40 atoms, 10 k-points) to 64 s (48 atoms, 10 k-points) on 16 vCPUs (AMD EPYC), summing to 3.7 min.", "r²SCAN single point with band energies, 2 runs (8 atoms, bands at 1 k-point): 9 s (75 k-points) and 10 s (64 k-points) on 4 vCPUs (AMD EPYC).", "HSE06 single point, 5 runs: from 15 s (8 atoms, 64 k-points) to 56 s (24 atoms, 6 k-points, cell with vacuum) on 16 vCPUs (AMD EPYC), summing to 3.4 min.", "Together these used 5.5 vCPU-hours.", "These runs were for 4 cuts of its faces together."]}}